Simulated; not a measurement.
{"formula": "Y2GaSi3", "space_group": "Imm2", "property": "plasma frequency and Fermi velocity", "method": {"name": "r²SCAN", "program": "The DFT code and BoltzTraP2 26.3.1", "known_error": "In our tests on 28 metals, its plasma frequencies missed the measured ones by 13% in the median and were mostly too high, most of all in the magnets Fe and FeSn, at 1.7 and 2.6 times the measured."}, "notes": ["BoltzTraP2 interpolated the bands from 941 irreducible k-points. The sums over the Fermi surface are at 300 K, without spin–orbit coupling. The plasma frequency is Drude's, unscreened. All electrons are taken to have one mean free path λ, which isn't calculated. Correlations that make electrons heavier are left out."], "structure": {"cell": {"a": 4.067, "b": 4.176, "c": 13.783}, "sites": [["Y", "2a", 0, 0, 0], ["Y", "2b", 0, 0.5, 0.2406], ["Ga", "2a", 0, 0, 0.4122], ["Si", "2a", 0, 0, 0.5822], ["Si", "2b", 0, 0.5, 0.6587], ["Si", "2b", 0, 0.5, 0.8254]], "relaxed_in": "r²SCAN", "starting_structure": "a calculated one from the Alexandria database"}, "values": {"plasma_frequency_eV": 4.52, "rms_fermi_velocity_1e5_m_per_s": 6.61, "resistivity_times_mean_free_path_1e-16_ohm_m2": 17.6, "lowest_plasma_frequency_eV": 3.89, "highest_plasma_frequency_eV": 5.32, "resistivity_times_mean_free_path_along_best_axis_1e-16_ohm_m2": 13.6, "resistivity_times_mean_free_path_along_worst_axis_1e-16_ohm_m2": 21.7}, "ground_state": {"method": "r²SCAN", "program": "dft", "energy_above_hull_meV_per_atom": 42, "magnetic_order": "none"}, "notes_on_the_results": {"notes": ["The plasma frequency is 5.32 eV along b, 4.21 along c and 3.89 along a, with a root mean square of 4.52. On their own k-mesh, these sums have 0.35 states per eV and atom at the Fermi level.", "The resistivity times λ is 13.6 × 10⁻¹⁶ Ω m² along b, 19.7 along c and 21.7 along a, with a harmonic mean of 17.6."]}, "run_times": {"this_property": ["r²SCAN single point with band energies (6 atoms, 392 k-points, bands at 130 k-points): 17 s on 4 vCPUs (AMD EPYC).", "r²SCAN single point with band energies, 4 runs (6 atoms, 392 k-points): from 10 s (bands at 306 k-points) to 17 s (bands at 941 k-points) on 16 vCPUs (AMD EPYC), summing to 49 s.", "BoltzTraP2, band interpolation and Boltzmann transport, 3 runs (6 atoms, 4 bands): from 7 s (130 irreducible k-points) to 11 s (941 irreducible k-points) on 4 vCPUs (AMD EPYC), summing to 26 s.", "Together these used 16 vCPU-minutes."]}}